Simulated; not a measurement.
{"formula": "CaPtTeO6", "space_group": "P-31c", "property": "refractive index and optical absorption", "method": {"name": "r²SCAN by independent particles, moved to HSE06's gap, without excitons, local fields, phonons or spin–orbit coupling", "program": "dft", "known_error": "In our tests on 54 crystals with direct gaps over 1.2 eV, it missed the refractive index measured below the gap by 3% on average, while Abbe numbers were about a quarter too high, and absorption near the edge was often only half the measured."}, "notes": ["If p, d or f levels of Pt and Te form a band edge, spin–orbit coupling mixes them, which can brighten a weak or forbidden transition, though not one that parity forbids.", "If this gap lies between the filled and the empty d levels of Pt, excitations within that shell can absorb light far below it.", "The onsets share the error of HSE06's gap. We have no test on such crystals, and in our tests on nine compounds of Pd, Pt or Ir without moments, none an oxide, fluoride or chloride, HSE06 missed the measured gap by 0.3 eV on average, either way.", "Coordinates of k are in the reciprocal axes of the conventional cell.", "The remaining notes are on the crystal's structure and ground state.", "In our tests on compounds of Rh, Ir, Pd, Pt or Au with oxygen or a halogen, the gap in r²SCAN was typically 30 to 50% narrower than HSE06's, which may itself be too wide."], "caution": "Some of these results are doubtful; see the notes after them.", "structure": {"cell": {"a": 5.205, "c": 10.028}, "sites": [["Ca", "2b", 0, 0, 0], ["Pt", "2c", "1/3", "2/3", 0.25], ["Te", "2d", "2/3", "1/3", 0.25], ["O", "12i", 0.0099, 0.3678, 0.6433]], "relaxed_in": "r²SCAN", "starting_structure": "a calculated one from the Alexandria database"}, "values": {"refractive_index_at_long_wavelengths": 2.04, "electronic_permittivity": 4.16, "refractive_index_at_589_nm": 2.09, "refractive_index_at_589_nm_by_polarisation": {"across c": 2.16, "along c": 1.95}, "birefringence_at_long_wavelengths": 0.184, "birefringence_at_589_nm": 0.208, "abbe_number": 28, "onset_of_direct_absorption_at_1_per_μm_eV": 4.31, "onset_above_band_gap_eV": 0.12, "onset_of_direct_absorption_at_10_per_μm_eV": 4.58, "direct_absorption_at_589_nm_per_μm": 0, "efficiency_of_an_ideal_solar_cell_0.5_μm_thick_by_direct_absorption_percent": 0.0}, "ground_state": {"method": "r²SCAN", "program": "dft", "energy_above_hull_meV_per_atom": 0, "magnetic_order": "none"}, "notes_on_the_results": {"notes": ["Every transition is moved up by 1.37 eV, which makes the least direct gap 4.24 eV, as in HSE06. The band gap in HSE06 is 4.19 eV, and without phonons nothing is absorbed between the two.", "The transition across r²SCAN's least direct gap, at a point near k = (0.56, −0.21, 0.29), is forbidden or nearly so: its Kane energy 2|p|²/m is under 0.01 eV. The first transition at that point whose mean Kane energy is 1 eV or more lies 2.82 eV higher.", "Up to 11 eV, the mean ε₂, smoothed, has peaks of 1.9 at 4.9 eV, 4.2 at 6.1 eV, 6.6 at 7.0 eV and 6.8 at 7.7 eV.", "Spin–orbit coupling, which is left out, narrows the least direct gap by 0.11 eV, and may move the onsets by as much."]}, "run_times": {"this_property": ["HSE06 single point with band energies (18 atoms, 48 k-points, bands at 6 k-points): 33 s on 16 vCPUs (AMD EPYC).", "r²SCAN single point with independent-particle optics, 2 runs (18 atoms, 75 k-points): 14 s (1 k-point for the optics, 48 empty bands) and 4.1 min (72 empty bands) on 4 vCPUs (AMD EPYC).", "Together these used 26 vCPU-minutes."]}}